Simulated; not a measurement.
{"material": "amorphous SiO₂/largely crystalline HfO₂ with an oxide layer of 75% Zr and 25% Gd", "family": "dipole layers between amorphous silica and largely crystalline hafnia", "design": {"dopant": "Gd", "codopant": "Zr", "share": 75}, "added_cations_1e14_per_cm2": {"Gd": 1.81, "Zr": 5.44}, "method": "Learned potentials made this structure. NEP89 quenched the two films, and PET-MAD relaxed them, and then, with every mass set to 25 u, melted the middle of the stack at 5000 K, held it at 3200 K for 4.5 ps, cooled it to 1400 K in 9 ps and then to 100 K, and relaxed it. r²SCAN in VASP at 420 eV (PAW, Γ point, dipole correction) then relaxed it for up to 12 steps, towards 0.12 eV/Å. Atoms tagged 0 stayed where the potentials put them, and those tagged 2 moved as one body. A threshold shift is the vacuum step of a blank, which is the same stack with a layer of HfO₂, less this stack's. The learned potential is poor for open 4f shells, so it melted Y in place of Gd, and only the DFT relaxation tells the two apart. There Gd is trivalent, with its 4f electrons held in the core, so their levels are left out of the gap. Our DFT code has no PAW file of Eu, Gd or Yb with 4f in the core, so VASP calculated these cells. The undoped ones are our DFT code's.", "check_against_measurements": "This method missed its check: for six elements, differences between mean shifts were 0.32 V off, where 0.25 was allowed and predicting no change gives 0.44. That supports a large change's direction, and not its size. The other quantities are unchecked. Measured with Gd alone, in other stacks: about −0.35 V from a cap of unknown dose, though +0.11 V without the gate's silicon overlayer (Caraveo-Frescas et al., Applied Physics Letters, 2012). No measured shift was compared for Zr.", "limits": "There is no silicon channel, gate metal or fixed charge, and the layer was put at the interface by hand. The potentials have no explicit long-range electrostatics. PET-MAD's energies favour large dipoles more than r²SCAN's do, so it probably exaggerates differences between layers. The slab's free faces can set its gap. The melt's height is fixed by an assumed volume for each oxide, which the added thickness mostly repeats.", "note": "This is one small glass. Its step scatters from glass to glass by 0.6 to 1.2 V, depending on the layer, so only the mean of many is a prediction. A state's shares are of its weight inside VASP's PAW spheres, and another division would give other shares.", "zero_of_the_shifts": "The blank only adds HfO₂ to HfO₂, which should shift nothing, yet its vacuum step lies 0.26 ± 0.05 V from that of the stack with no layer, for an unknown cause. So the zero of these shifts is unsure by about that much, and those from the blank were mostly more negative than the measured ones. This layer's mean shift is negative from the blank and positive from the stack with no layer, so the calculation doesn't show which way it moves a threshold.", "threshold_shift_of_all_cells_V": {"mean": -0.094, "standard_error": 0.072, "cells": 128, "mean_from_the_stack_with_no_layer": 0.171}, "r2SCAN": {"vacuum_step_hafnia_less_silica_eV": -1.341, "slab_gap_eV": 4.289, "highest_filled_state_shares": {"Si": 0.0, "O": 0.93, "Hf": 0.0, "Zr": 0.02, "Gd": 0.05}, "lowest_empty_state_shares": {"Si": 0.0, "O": 0.15, "Hf": 0.84, "Zr": 0.01, "Gd": 0.0}, "threshold_shift_V": 0.1, "largest_force_left_eV_per_angstrom": 0.148, "dopants": {"Gd": {"effective_coordination_number": 5.08, "oxygen_bond_angstrom": 2.277, "share_of_its_oxygens_on_Si": 0.4, "share_of_its_oxygens_on_Hf": 0.6}, "Zr": {"effective_coordination_number": 4.77, "oxygen_bond_angstrom": 2.044, "share_of_its_oxygens_on_Si": 0.46, "share_of_its_oxygens_on_Hf": 0.38}}, "Si_O_Si_bridges": 41, "oxygens_on_one_Si": 14, "O_O_bonds": 0}, "structure_from_the_learned_potentials": {"cell_angstrom": [10.5, 10.5, 29.0], "elements": "Si Si O O O O Si Si O Si Si Si O O Si O O O O O Si Si Si O Si Si O O Si Si O Si O O O O O Si Si O O O O O O O O O O O Si O Si O O O Si O O O Si O O O O O O O O Si Si O O O O O Hf Hf Hf O O O Hf O O O O O Hf O Hf O Hf O O O O Hf O O Hf O Hf Hf Hf O O Hf Hf O Hf O O O O O Hf O O O O O Hf Hf Hf O Hf O Hf O O O O O O Hf O O O O O Hf O Hf O O O Zr O O Gd O O Zr O O Zr Zr O O O O Zr Zr Gd O O", "tags": "11101110100010000010101010011111000100001110011001001010010111100110010111211111121212222121212112221222111211222212111221212112221111222222112111111111111111111111111", "positions_angstrom": [[5.856, 3.763, 14.342], [8.123, 1.031, 9.081], [1.988, 5.774, 9.512], [2.651, 1.291, 7.12], [3.485, 8.463, 13.815], [7.894, 8.654, 12.656], [3.618, 9.672, 12.701], [8.625, 1.405, 6.01], [6.88, 6.421, 12.253], [2.862, 2.906, 7.05], [1.826, 6.92, 8.403], [10.411, 3.842, 5.96], [4.294, 6.277, 11.541], [6.499, 3.457, 7.284], [7.624, 4.631, 7.328], [4.256, 3.054, 6.129], [7.015, 5.874, 6.504], [8.949, 10.359, 5.588], [5.218, 10.052, 12.6], [7.37, 8.236, 5.462], [0.166, 0.493, 10.958], [3.783, 0.12, 7.157], [2.206, 4.172, 9.684], [3.461, 9.398, 6.126], [7.926, 7.504, 11.536], [7.291, 8.768, 8.668], [8.755, 1.414, 7.653], [9.388, 6.77, 11.543], [10.394, 3.427, 11.148], [7.538, 3.854, 10.072], [9.503, 5.976, 14.066], [5.618, 5.444, 11.845], [2.096, 7.242, 5.257], [6.136, 8.044, 7.778], [7.091, 1.838, 5.524], [3.786, 2.894, 19.591], [9.135, 4.276, 6.873], [0.604, 6.722, 5.744], [6.324, 7.329, 6.314], [3.176, 3.6, 8.509], [7.9, 2.445, 16.391], [0.195, 1.952, 11.716], [7.318, 2.314, 9.644], [7.843, 4.937, 8.891], [9.776, 2.42, 5.378], [7.492, 7.957, 10.058], [1.662, 8.347, 9.164], [1.421, 3.504, 6.543], [3.222, 7.095, 7.58], [8.826, 3.799, 11.045], [3.409, 7.758, 6.102], [8.639, 8.682, 7.709], [10.331, 6.05, 12.681], [4.869, 7.239, 5.593], [3.205, 9.233, 11.179], [10.0, 7.893, 5.479], [8.78, 8.806, 6.06], [1.478, 0.288, 10.007], [7.026, 10.352, 8.916], [6.195, 4.385, 10.779], [3.288, 4.219, 15.729], [5.08, 4.565, 13.116], [0.678, 3.564, 9.722], [5.224, 0.85, 6.933], [3.758, 9.966, 8.618], [8.891, 0.502, 17.952], [2.821, 3.956, 11.147], [0.204, 5.249, 5.124], [0.657, 6.54, 7.362], [2.566, 9.589, 9.738], [5.748, 2.313, 6.412], [10.492, 9.878, 12.095], [5.568, 7.056, 15.143], [6.386, 0.79, 18.328], [7.995, 2.553, 23.871], [3.506, 0.842, 18.297], [7.685, 6.117, 18.406], [5.128, 4.354, 19.814], [4.93, 7.787, 19.657], [2.675, 9.753, 16.312], [9.026, 2.48, 19.788], [2.745, 6.057, 23.865], [10.195, 7.816, 19.751], [10.436, 2.556, 23.814], [8.363, 8.494, 15.217], [7.997, 6.051, 23.866], [2.738, 9.556, 23.868], [10.39, 7.808, 21.857], [9.141, 7.804, 23.444], [0.178, 10.214, 15.197], [6.554, 9.552, 22.343], [1.038, 2.485, 20.169], [9.142, 0.802, 23.446], [1.067, 6.088, 20.183], [7.667, 4.299, 22.054], [3.825, 5.951, 19.616], [5.472, 9.928, 15.561], [3.888, 0.804, 23.444], [5.14, 0.803, 21.859], [7.67, 0.8, 22.058], [2.223, 2.458, 18.402], [5.141, 7.802, 21.857], [3.888, 7.805, 23.441], [3.891, 4.305, 23.445], [10.188, 0.754, 19.713], [6.324, 7.844, 18.215], [1.261, 4.337, 18.315], [1.305, 6.057, 22.338], [7.577, 9.495, 18.643], [6.327, 6.117, 20.194], [6.555, 6.051, 22.342], [7.668, 7.804, 22.056], [5.14, 4.303, 21.861], [10.392, 0.804, 21.858], [1.038, 9.599, 20.124], [10.437, 6.056, 23.811], [2.26, 6.194, 18.367], [6.268, 2.551, 20.211], [3.807, 9.487, 19.88], [2.418, 7.808, 22.049], [2.42, 0.807, 22.052], [6.272, 9.534, 20.214], [6.554, 2.55, 22.344], [7.546, 2.585, 18.394], [1.302, 9.557, 22.338], [8.984, 4.292, 18.04], [4.932, 0.82, 19.716], [10.432, 9.557, 23.813], [1.305, 2.556, 22.34], [2.743, 2.556, 23.869], [2.606, 4.393, 14.277], [8.808, 7.891, 18.27], [9.076, 6.009, 19.914], [1.062, 7.811, 18.214], [5.179, 9.552, 23.811], [9.142, 4.301, 23.441], [5.185, 2.552, 23.817], [5.187, 6.056, 23.817], [7.99, 9.553, 23.876], [2.419, 4.306, 22.054], [6.405, 4.313, 18.278], [10.235, 4.296, 19.703], [10.391, 4.302, 21.855], [9.315, 1.009, 16.007], [0.97, 0.851, 18.067], [2.815, 0.436, 13.31], [7.982, 6.026, 16.434], [6.311, 0.282, 14.024], [0.396, 4.55, 12.23], [5.906, 2.184, 14.024], [9.092, 4.238, 15.723], [1.277, 6.762, 12.789], [4.895, 4.0, 15.621], [7.443, 6.829, 14.694], [2.984, 5.526, 16.626], [7.291, 4.478, 14.435], [9.526, 9.365, 13.784], [4.202, 8.418, 15.677], [0.02, 2.445, 15.577], [3.639, 7.876, 17.885], [2.724, 2.833, 16.424], [8.985, 9.601, 20.094], [2.755, 5.374, 12.54], [2.382, 9.576, 18.333], [1.976, 0.995, 15.148], [9.318, 0.547, 10.041], [8.375, 0.515, 14.211]]}, "structure_after_r2SCAN": {"cell_angstrom": [10.5, 10.5, 29.0], "elements": "Si Si O O O O Si Si O Si Si Si O O Si O O O O O Si Si Si O Si Si O O Si Si O Si O O O O O Si Si O O O O O O O O O O O Si O Si O O O Si O O O Si O O O O O O O O Si Si O O O O O Hf Hf Hf O O O Hf O O O O O Hf O Hf O Hf O O O O Hf O O Hf O Hf Hf Hf O O Hf Hf O Hf O O O O O Hf O O O O O Hf Hf Hf O Hf O Hf O O O O O O Hf O O O O O Hf O Hf O O O Zr O O Gd O O Zr O O Zr Zr O O O O Zr Zr Gd O O", "tags": "11101110100010000010101010011111000100001110011001001010010111100110010111211111121212222121212112221222111211222212111221212112221111222222112111111111111111111111111", "positions_angstrom": [[6.184, 3.965, 14.261], [8.142, 1.013, 9.086], [2.018, 5.781, 9.504], [2.651, 1.291, 7.12], [3.749, 8.565, 13.722], [8.136, 8.6, 12.715], [3.845, 9.777, 12.6], [8.625, 1.405, 6.01], [7.151, 6.438, 12.169], [2.862, 2.906, 7.05], [1.826, 6.92, 8.403], [10.411, 3.842, 5.96], [4.573, 6.42, 11.389], [6.499, 3.457, 7.284], [7.624, 4.631, 7.328], [4.256, 3.054, 6.129], [7.015, 5.874, 6.504], [8.949, 10.359, 5.588], [5.443, 10.163, 12.421], [7.37, 8.236, 5.462], [0.201, 0.505, 10.966], [3.783, 0.12, 7.157], [2.27, 4.197, 9.722], [3.461, 9.398, 6.126], [8.15, 7.556, 11.48], [7.291, 8.768, 8.668], [8.755, 1.414, 7.653], [9.602, 6.827, 11.32], [10.435, 3.45, 11.238], [7.595, 3.829, 10.058], [9.824, 6.526, 13.93], [5.854, 5.549, 11.758], [2.096, 7.242, 5.257], [6.136, 8.044, 7.778], [7.091, 1.838, 5.524], [4.306, 3.174, 19.468], [9.135, 4.276, 6.873], [0.604, 6.722, 5.744], [6.324, 7.329, 6.314], [3.176, 3.6, 8.509], [8.273, 2.749, 16.264], [0.228, 1.952, 11.761], [7.34, 2.296, 9.641], [7.843, 4.937, 8.891], [9.776, 2.42, 5.378], [7.57, 8.024, 10.067], [1.673, 8.348, 9.177], [1.421, 3.504, 6.543], [3.222, 7.095, 7.58], [8.873, 3.774, 11.028], [3.409, 7.758, 6.102], [8.639, 8.682, 7.709], [10.554, 6.212, 12.508], [4.869, 7.239, 5.593], [3.298, 9.283, 11.144], [10.0, 7.893, 5.479], [8.78, 8.806, 6.06], [1.502, 0.308, 10.001], [7.026, 10.352, 8.916], [6.269, 4.354, 10.784], [3.633, 4.46, 15.653], [5.32, 4.799, 13.108], [0.76, 3.579, 9.836], [5.224, 0.85, 6.933], [3.758, 9.966, 8.618], [9.369, 0.786, 17.783], [2.948, 4.069, 11.175], [0.204, 5.249, 5.124], [0.657, 6.54, 7.362], [2.581, 9.598, 9.734], [5.748, 2.313, 6.412], [10.591, 9.855, 12.077], [5.811, 7.2, 15.097], [6.884, 1.067, 18.205], [8.484, 2.844, 23.728], [4.004, 1.12, 18.183], [8.164, 6.399, 18.286], [5.627, 4.638, 19.687], [5.429, 8.073, 19.531], [3.027, 9.981, 16.227], [9.529, 2.753, 19.643], [3.234, 6.349, 23.722], [10.678, 8.089, 19.621], [10.925, 2.847, 23.671], [8.502, 8.743, 15.27], [8.486, 6.343, 23.723], [3.227, 9.848, 23.726], [10.879, 8.1, 21.714], [9.63, 8.096, 23.301], [0.443, 10.369, 15.155], [7.043, 9.844, 22.201], [1.528, 2.765, 20.061], [9.631, 1.093, 23.303], [1.564, 6.386, 20.07], [8.156, 4.591, 21.912], [4.338, 6.221, 19.475], [5.759, 10.148, 15.327], [4.377, 1.095, 23.301], [5.63, 1.094, 21.716], [8.159, 1.092, 21.915], [2.716, 2.722, 18.333], [5.63, 8.093, 21.714], [4.378, 8.097, 23.298], [4.38, 4.596, 23.303], [10.665, 1.034, 19.58], [6.815, 8.125, 18.104], [1.764, 4.614, 18.249], [1.794, 6.349, 22.195], [8.077, 9.768, 18.502], [6.826, 6.397, 20.065], [7.044, 6.343, 22.2], [8.158, 8.095, 21.913], [5.63, 4.594, 21.718], [10.881, 1.095, 21.715], [1.525, 9.878, 20.016], [10.926, 6.348, 23.668], [2.743, 6.474, 18.282], [6.781, 2.836, 20.078], [4.32, 9.773, 19.767], [2.908, 8.099, 21.907], [2.909, 1.098, 21.91], [6.78, 9.818, 20.077], [7.043, 2.841, 22.201], [8.028, 2.871, 18.278], [1.791, 9.849, 22.196], [9.473, 4.557, 17.903], [5.438, 1.097, 19.582], [10.922, 9.849, 23.671], [1.794, 2.847, 22.198], [3.232, 2.848, 23.727], [2.887, 4.657, 14.236], [9.294, 8.156, 18.154], [9.581, 6.278, 19.771], [1.544, 8.08, 18.112], [5.668, 9.844, 23.669], [9.631, 4.592, 23.299], [5.674, 2.844, 23.675], [5.676, 6.348, 23.674], [8.479, 9.844, 23.734], [2.908, 4.597, 21.912], [6.902, 4.591, 18.167], [10.72, 4.57, 19.572], [10.88, 4.593, 21.713], [9.551, 1.244, 15.786], [1.475, 1.129, 17.997], [3.066, 0.557, 13.209], [8.356, 6.277, 16.319], [6.594, 0.469, 13.783], [0.33, 4.583, 12.356], [6.256, 2.405, 13.843], [9.512, 4.516, 15.572], [1.541, 6.819, 12.476], [5.23, 4.149, 15.554], [7.665, 7.056, 14.601], [3.402, 5.798, 16.529], [7.608, 4.722, 14.347], [9.827, 9.318, 13.868], [4.505, 8.632, 15.583], [0.323, 2.608, 15.344], [4.11, 8.15, 17.801], [3.04, 3.092, 16.346], [9.48, 9.889, 19.938], [3.091, 5.564, 12.463], [2.85, 9.866, 18.263], [2.259, 1.21, 15.062], [9.337, 0.546, 10.06], [8.649, 0.588, 14.064]]}, "run_times": ["melt and quench of 2 cells with the learned potential PET-MAD, 64 runs (167 atoms): 2,199 to 8,080 s each on 4 vCPUs (AMD EPYC, Intel Xeon).", "r²SCAN relaxation in VASP, 128 runs (167 atoms): 835 to 5,429 s each on 16 vCPUs (AMD EPYC, Intel Xeon).", "HSE06 single point in VASP, 4 runs (167 atoms): 1,705 to 3,071 s each on 16 vCPUs (AMD EPYC, Intel Xeon)."]}